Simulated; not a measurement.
{"fragment": "Al(CH3CH(CH2)CH3)", "formula": "AlC4H9", "abbreviations": {"CH3CH(CH2)CH3": "isobutyl, C4H9"}, "face": "Al₃Ta(110)", "about": "Part of a network of reactions for the thermal atomic layer deposition of Al3Ta on itself. The slab was cut from the crystal at rev-vdW-DF2's lattice (a = 3.846, c = 8.550 Å), and is 8.1 Å thick, with its lowest 57% of atoms held and Al outermost. In rev-vdW-DF2 it had the lowest surface energy of 23 endings of 9 low-index faces that aren't polar, each in its smallest cell, at chemical potentials midway between those of the film's equilibria with its two neighbouring solids. In rev-vdW-DF2's tests of this slab with Cl, CO and an adatom, a finer k-mesh than the energies' moved an energy of adsorption by up to 0.01 eV (0.7%), a wider cell (where the site was the same) by 0.01 eV (0.6%), and more held layers by 0.04 eV (2.3%), where the percentages are of those energies' mean size.", "method": "Plane-wave PAW DFT. rev-vdW-DF2 made the structures and vibrations, from starts that learned potentials proposed, and r²SCAN+rVV10, optB88-vdW and RPBE are single points on those structures. optB88-vdW is close kin to rev-vdW-DF2, so their agreement shows little, and RPBE has no dispersion, so it binds large fragments too weakly. A star marks what is adsorbed. Each fragment is alone in its cell on a clean face, where a film that grows is crowded and rough. Energies are electronic, with no zero-point energy unless they say so. The slab is Al66Ta18, with its lowest 48 atoms held, in a cell of 1.40 nm² by 27.5 Å, with a dipole correction. Its k-mesh is 2×2 shifted for structures and 3×3 for energies, which are extrapolated from a Gaussian smearing of 0.2 eV. Each energy had a search for lower electronic states. rev-vdW-DF2's also tested for a magnet, and the other methods have spin only where it found one. Free molecules and solids were relaxed in rev-vdW-DF2 too, in cells and meshes of their own, and each method has one cutoff for them and the slab. Atoms count as bonded within 1.22 times the sum of their covalent radii plus 0.1 Å, and hollows of different stacking aren't told apart. Wavenumbers are with the slab held still, so by the reduced mass the stretch of a bond to one of its atoms is too low, by up to about half where that atom is much the lighter.", "search": "The learned potential PET-MAD relaxed 112 starts, which were made by docking it at random sites. It then tried 96 changes to the lowest. Another learned potential relaxed 144 more starts. DFT relaxed 5 of the proposed structures.", "known_errors": ["Against 9 binding energies of H, O and small molecules on Ru, Rh and Ir, derived from measurements, the mean absolute error was 0.33 eV (29% of the mean size) in rev-vdW-DF2, 0.49 (43%) in r²SCAN+rVV10, 0.33 (29%) in optB88-vdW and 0.29 (25%) in RPBE. In rev-vdW-DF2, all of them were too strong. RPBE's error is mostly that of NH₃ and two alkanes, which it binds too weakly or not at all. In rev-vdW-DF2, 7 differences between them of over 0.2 eV (0.61 on average) were 25% off, and 100% had the right sign. So rev-vdW-DF2 missed our pass mark (0.2 eV and 25%, with differences under 50% off and 85% right in sign). Trends between faces are barely tested. No measured case had a halogen, a precursor or a large ligand, or was on Mo or a compound.", "In all 26 whole reactions that were checked against tabulated enthalpies (of metal halides, carbonyls and RuO₄), all four methods put the way from the gaseous precursor to the film too far uphill, by a mean 1.6 to 1.9 eV a molecule (47% to 57% of the mean size). Their spread doesn't show this error, and how it's shared among the steps is unknown.", "A random 75 early fragments were searched again, about three times as hard and from another seed. In rev-vdW-DF2 that found a state over 0.1 eV lower (3% of a mean formation energy) in 6 of them, by at most 0.8 eV. The larger ones among them had had about 50 to 65 starts on PET-MAD, where later ones have 112."], "first_starts_that_became_something_else_on_PET-MAD": {"Al* + CH3CH(CH2)CH3*": 2}, "formation_energy_eV": {"reaction": "Al(solid) + 4 CH4(g) → Al(CH3CH(CH2)CH3)* + 3.5 H2(g)", "rev-vdW-DF2": 2.38, "r²SCAN+rVV10": 2.69, "optB88-vdW": 2.28, "RPBE": 3.42, "range": "1.14 eV, 42% of their mean size (0.41 eV without RPBE)", "signs": "agree"}, "in_rev-vdW-DF2": {"bonded": "Al to 3 Al and 1 Ta", "bonds_to_the_slab_Å": {"Al1–Al(s)": [2.6, 2.8, 3.04], "Al1–Ta(s)": [2.65]}, "own_bonds_Å": {"Al1–C2": 1.98, "C2–C5": 1.54, "C5–C7": 1.53, "C5–C11": 1.53}, "bader_charge_e": 0.23, "bader_charges_e": {"Al1": 0.96, "C2": -0.68, "C5": 0.08, "C7": 0.03, "C11": 0.01}, "work_function_eV": {"clean": 4.01, "with_it": 3.9}, "d_band_centre_of_the_bonded_atoms_when_clean_eV": 0.47, "largest_move_of_a_slab_atom_Å": 0.29, "wavenumbers_cm-1": "36 45 60 82 110 139 175 203 240 270 350 372 422 619 640 797 893 927 937 982 1035 1134 1151 1173 1286 1291 1345 1363 1384 1421 1436 1447 1448 2754 2900 2904 2931 2951 2963 2989 2994 3004", "poses_and_their_eV_above_it_on_the_structures_mesh": [["Al to 3 Al and 1 Ta", 0.0], ["Al to 4 Al and 1 Ta", 0.02]], "structure_Å": "Al1 0.00 0.00 1.33; C2 -0.11 0.69 3.18; H3 0.85 1.21 3.39; H4 -0.16 -0.15 3.90; C5 -1.29 1.65 3.40; H6 -1.28 2.41 2.59; C7 -1.17 2.41 4.72; H8 -2.00 3.12 4.85; H9 -1.17 1.72 5.57; H10 -0.23 2.99 4.76; C11 -2.63 0.90 3.32; H12 -2.68 0.14 4.11; H13 -2.75 0.39 2.35; H14 -3.48 1.59 3.45; Ta(s) -0.30 0.37 -1.28; Al(s) 1.15 -2.03 0.19; Al(s) -1.62 -1.89 0.05; Al(s) 1.10 2.49 -0.04"}, "run_times": ["a search for a fragment's poses with the learned potential PET-MAD (98 atoms): 862 s on 16 vCPUs (Intel Xeon).", "relaxations with a learned potential, and not DFT (98 atoms): 26 s on one shared H100.", "rev-vdW-DF2 relaxation of a slab, 6 runs (84 to 98 atoms): 35 to 742 s each on 16 vCPUs (AMD EPYC, Intel Xeon).", "rev-vdW-DF2 single point on a slab, with a search for lower electronic states, 4 runs (84 to 98 atoms): 17 to 573 s each on 16 vCPUs (AMD EPYC, Intel Xeon).", "r²SCAN+rVV10 single point on a slab, with a search for lower electronic states, 2 runs (84 to 98 atoms): 101 to 400 s each on 16 vCPUs (AMD EPYC, Intel Xeon).", "optB88-vdW single point on a slab, with a search for lower electronic states, 2 runs (84 to 98 atoms): 38 to 133 s each on 16 vCPUs (AMD EPYC, Intel Xeon).", "RPBE single point on a slab, with a search for lower electronic states, 2 runs (84 to 98 atoms): 43 to 52 s each on 16 vCPUs (AMD EPYC).", "rev-vdW-DF2 force constants of an adsorbate by finite differences in the DFT code, 3 runs (98 atoms): 373 to 505 s each on 16 vCPUs (AMD EPYC)."]}